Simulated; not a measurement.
{"formula": "MgNbRh2", "space_group": "Fm-3m", "property": "orbital make-up of the electronic states", "method": {"name": "r²SCAN, with Löwdin's projections of the states", "program": "our DFT code", "known_error": "In our tests on 61 crystals, our DFT code and VASP agreed within 0.05 eV on a centre and 1 point on a share nine times in ten, but another choice of orbitals often changes a share by 10 to 60% of itself, and typically moves a centre by 0.1 eV, or by 0.3 for an early metal's d and 0.7 for a metal's p."}, "notes": ["Our DFT code projects the states on free atoms' orbitals, made orthogonal by Löwdin's method, and our own script averages over energy, so counts and shares are approximate.", "A shell's centre is the mean energy of the middle 80% of its filled states, over all its element's atoms, and its marks are the means around their 10% and 90% points. Its count includes its share of the bonds, so a formally empty shell has one too.", "Energies are from the Fermi level, and states are counted down to −12 eV, or −17 for Nb 4d. A shell may have gaps between its marks, so its centre is a mean and needn't be a level. Weight in a distant band can pull a mark far out, and the centre too.", "Densities of states are of both spins, and are converged to about 5%, except beside narrow peaks and in dips. Those at the Fermi level are averaged over about 0.1 eV, so beside a steep edge they take in its tail.", "The rest of the states lies in shells that aren't named, such as most elements' outer s, or in no orbital, as between the atoms. Most metals' empty p shells aren't projected on, so their neighbours' counts and shares take in part of that weight."], "caution": "The crystal's structure or ground state is in some doubt; see the notes after the results.", "values": {"filled_shells": {"Nb 4d": {"electrons_per_atom": 4.2, "centre_eV": -3.45, "lower_mark_eV": -5.3, "upper_mark_eV": -0.8}, "Rh 4d": {"electrons_per_atom": 8.4, "centre_eV": -3.38, "lower_mark_eV": -4.9, "upper_mark_eV": -1.8}}, "states_at_the_fermi_level_per_eV_per_atom": 0.77, "mean_states_per_eV_per_atom_in_ranges_from_the_fermi_level": {"−1.5 to 0 eV": 0.37, "−0.3 to 0 eV": 0.61, "0 to 0.3 eV": 0.93, "0 to 1.5 eV": 1.1}, "shares_at_the_fermi_level_percent": {"Rh 4d": 50, "Nb 4d": 39, "the rest": 11}, "states_at_the_fermi_level_per_eV_per_atom_of_its_element": {"Nb 4d": 1.19, "Rh 4d": 0.78}}, "structure": {"cell": {"a": 6.258}, "sites": [["Mg", "4a", 0, 0, 0], ["Nb", "4b", 0.5, 0.5, 0.5], ["Rh", "8c", 0.25, 0.25, 0.25]], "relaxed_in": "r²SCAN", "starting_structure": "a calculated one from the Open Quantum Materials Database"}, "ground_state": {"method": "r²SCAN", "program": "our DFT code", "energy_above_hull_meV_per_atom": 28, "magnetic_order": "none"}, "notes_on_the_results": {"notes": ["Within 1.5 eV of the Fermi level the density of states, per eV and atom and averaged over about 0.1 eV, is highest (1.73) at +1.35 eV. Within 1.5 eV of the Fermi level it is lowest (0.12) at −0.70 eV.", "The remaining notes are on the crystal's structure and ground state.", "Another structure of this formula, one from OQMD in space group I4/mmm, lies 14 meV per atom below the crystal."]}, "run_times": {"this_property": ["Our DFT code, r²SCAN single point with density of states (4 atoms, 10×10×10 k-mesh, 18×18×18 k-mesh for the density of states): 12 s on 4 vCPUs (AMD EPYC)."]}}